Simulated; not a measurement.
{"formula": "CoCl2", "space_group": "R-3m", "property": "the gap and the moments in a hybrid functional", "method": {"name": "a hybrid functional, starting from the crystal as relaxed in r²SCAN+U+rVV10 (U = 2.3 eV on Co)", "program": "dft", "settings": {"hybrid": "r2SCAN0"}, "run_in": "r²SCAN0", "as_run": ["The DFT code calculated the crystal as relaxed in r²SCAN+U+rVV10, with no atom moved and in its magnetic order, in r²SCAN0, which has 25% exact exchange at every range, with the rest of exchange and correlation from r²SCAN."], "in_general": "Bands and any moments are made self-consistent in the hybrid from the ground state's magnetic order, with atoms held and without spin–orbit coupling. The less a crystal screens, the more exact exchange it needs. In our tests against 125 nonmagnetic solids' measured gaps, HSE06 was mostly nearer where PBE0 gave under 5 eV, which averaged 0.5 too wide. PBE0 was nearer above. Beyond 6.5 eV both fell short. The DFT code gives the levels and the moments, and our own scripts find the band edges among them."}, "values": {"band_gap_by_r²SCAN0_in_eV": 5.78}, "structure": {"cell": {"a": 3.555, "c": 17.177}, "sites": [["Co", "3a", 0, 0, 0], ["Cl", "6c", 0, 0, 0.2559]], "relaxed_in": "r²SCAN+U+rVV10 (U = 2.3 eV on Co)", "starting_structure": "a measured one from the Crystallography Open Database"}, "notes_on_the_results": {"notes": ["The DFT code calculated the crystal as relaxed in r²SCAN+U+rVV10, with no atom moved and in its magnetic order, in r²SCAN0, which has 25% exact exchange at every range, with the rest of exchange and correlation from r²SCAN.", "Band gap (r²SCAN0): 5.78 eV, direct. That is in the zone of the magnetic cell, which is twice as large as the crystal's primitive cell and folds its bands. r²SCAN+U+rVV10's own gap is 3.16 eV, and its least direct gap is 3.21 eV.", "Moments in r²SCAN0: Co 2.72 (2.67 before) μB, with a net moment of 0.00 μB per formula unit."]}, "run_times": {"this_calculation": ["r²SCAN0 single point with band energies (6 atoms, 49 k-points, bands at 4 k-points, spin-polarised): 36 s on 16 vCPUs (AMD EPYC)."]}}